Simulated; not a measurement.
{"formula": "TiRuTe", "space_group": "F-43m", "property": "spin–orbit splittings at the band edges", "method": {"name": "r²SCAN with spin–orbit coupling", "program": "dft", "known_error": "In our tests on 11 semiconductors with no atom heavier than tellurium, r²SCAN's split-off energies were typically 5% under the measured ones (in Carrier and Wei, arXiv:cond-mat/0403409), while its gaps are usually too narrow, and its spin splittings have had only one test against measurement (Sakano et al., arXiv:1205.3005)."}, "notes": ["The bands, and so the gap, were made self-consistent with spin–orbit coupling, with no atom moved."], "caution": "The crystal's structure or ground state is in some doubt; see the notes after the results.", "structure": {"cell": {"a": 6.103}, "sites": [["Ti", "4a", 0, 0, 0], ["Ru", "4c", 0.25, 0.25, 0.25], ["Te", "4b", 0.5, 0.5, 0.5]], "relaxed_in": "r²SCAN", "starting_structure": "a calculated one from the Open Quantum Materials Database"}, "values": {"r²SCAN_gap_without_the_coupling_eV": 1.02, "r²SCAN_gap_with_the_coupling_eV": 0.98, "valence_top_at": "Γ", "conduction_bottom_at": "X", "valence_split_off_energy_eV": 0.15, "valence_spin_splitting_meV": 0, "conduction_spin_splitting_meV": 0, "conduction_spin_splitting_coefficient_α_eV_Å": "under 0.05"}, "ground_state": {"method": "r²SCAN", "program": "dft", "energy_above_hull_meV_per_atom": 40, "magnetic_order": "none"}, "notes_on_the_results": {"notes": ["Without the coupling, the valence edge at Γ is a threefold level. With it, the edge there is fourfold, counting spins, and a twofold level lies 153 meV lower, which is the split-off energy.", "Without the coupling, the conduction edge isn't a threefold level that lies clear of the other bands, so it gets no split-off energy.", "Spins at the valence edge: the band's two branches lie within 1 meV of each other. At Γ the level is fourfold, or nearly, so no one linear coefficient describes it.", "Spins at the conduction edge: the band's two branches lie within 1 meV of each other. Near X they have no splitting that is linear in k, or one with a coefficient under 0.05 eV Å. The fit gives about 0.008, which is too small to be resolved here.", "The remaining notes are on the crystal's structure and ground state.", "Without spin–orbit coupling, a narrow gap in r²SCAN of a compound of Sb, Te, Hg or Tl can be too wide as well as too narrow."]}, "run_times": {"this_property": ["r²SCAN+SOC single point with band energies (3 atoms, 6×6×6 k-mesh, with a search for the band edges over many further k-points): 9 s on 4 vCPUs (AMD EPYC)."]}}